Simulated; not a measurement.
{"formula": "CeIr3B2", "space_group": "P6/mmm", "property": "Bader charges", "method": {"name": "r²SCAN, with Bader's analysis of the density", "program": "our DFT code", "known_error": "In our tests on over 100 crystals, our DFT code's and VASP's mean charges of an element differed by 0.01 e in the median, and by about 0.3 e at most, in perchlorates, where our DFT code's match a calculation with all the electrons."}, "notes": ["A Bader charge is not an oxidation state: in a salt it's usually smaller, and in an alloy it also counts how the atoms share the space.", "Our own script averages the atoms' charges, and gives any maximum of the density on a bond between two like atoms of a non-metal or metalloid to those atoms.", "Electrons between the atoms, as in an electride, count as an atom's unless the density has a maximum there.", "The values leave out spin–orbit coupling.", "The remaining notes are on the crystal's structure and ground state.", "r²SCAN leaves the 4f electron of trivalent Ce at the Fermi level, which can make an insulator a metal. A partly filled 4f shell has several states in r²SCAN, and a calculation can end in one that is up to 0.1 eV per atom above the lowest.", "r²SCAN can give a metal moments that are too large, or that the real one lacks, and can choose the wrong order."], "caution": "The crystal's structure or ground state is in some doubt; see the notes after the results.", "values": {"mean_charges_e": {"Ce": 1.48, "Ir": -0.52, "B": 0.04}, "mean_basin_volumes_Å3": {"Ce": 17.3, "Ir": 16.8, "B": 6.9}}, "structure": {"cell": {"a": 5.559, "c": 3.047}, "sites": [["Ce", "1a", 0, 0, 0], ["Ir", "3g", 0.5, 0, 0.5], ["B", "2c", "1/3", "2/3", 0]], "relaxed_in": "r²SCAN", "starting_structure": "a measured one from the Crystallography Open Database"}, "ground_state": {"method": "r²SCAN", "program": "our DFT code", "energy_above_hull_meV_per_atom": 5, "magnetic_order": "ferromagnetic", "kind_of_order_is_decided_in_this_method": false}, "notes_on_the_results": {"notes": ["The remaining notes are on the crystal's structure and ground state.", "The magnetic order is undecided, since the lowest states are too close to rank with confidence."]}, "run_times": {"this_property": ["Our DFT code, r²SCAN single point with Bader charges (6 atoms, 1,600 k-points, spin-polarised): 89 s on 4 vCPUs (AMD EPYC)."]}}